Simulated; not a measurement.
{"formula": "Sr2NiIrAl4", "space_group": "Amm2", "property": "plasma frequency and Fermi velocity", "method": {"name": "r²SCAN", "program": "The DFT code and BoltzTraP2 26.3.1", "known_error": "In our tests on 28 metals, its plasma frequencies missed the measured ones by 13% in the median and were mostly too high, most of all in the magnets Fe and FeSn, at 1.7 and 2.6 times the measured."}, "notes": ["BoltzTraP2 interpolated the bands from 505 irreducible k-points. The sums over the Fermi surface are at 300 K, without spin–orbit coupling. The plasma frequency is Drude's, unscreened. All electrons are taken to have one mean free path λ, which isn't calculated. Correlations that make electrons heavier are left out."], "structure": {"cell": {"a": 7.237, "b": 4.162, "c": 11.439}, "sites": [["Sr", "2a", 0, 0, 0], ["Sr", "2b", 0.5, 0, 0.0922], ["Ni", "2a", 0, 0, 0.2645], ["Ir", "2b", 0.5, 0, 0.8244], ["Al", "4c", 0.182, 0, 0.7299], ["Al", "4c", 0.3068, 0, 0.3573]], "relaxed_in": "r²SCAN", "starting_structure": "a calculated one from the Open Quantum Materials Database"}, "values": {"plasma_frequency_eV": 3.75, "rms_fermi_velocity_1e5_m_per_s": 4.86, "resistivity_times_mean_free_path_1e-16_ohm_m2": 18.4, "lowest_plasma_frequency_eV": 2.66, "highest_plasma_frequency_eV": 4.63, "resistivity_times_mean_free_path_along_best_axis_1e-16_ohm_m2": 12.6, "resistivity_times_mean_free_path_along_worst_axis_1e-16_ohm_m2": 28.3}, "ground_state": {"method": "r²SCAN", "program": "dft", "energy_above_hull_meV_per_atom": 20, "magnetic_order": "none"}, "notes_on_the_results": {"notes": ["The plasma frequency is 4.63 eV along b, 3.71 along a and 2.66 along c, with a root mean square of 3.75. On their own k-mesh, these sums have 0.49 states per eV and atom at the Fermi level.", "The resistivity times λ is 12.6 × 10⁻¹⁶ Ω m² along b, 20.8 along a and 28.3 along c, with a harmonic mean of 18.4."]}, "run_times": {"this_property": ["r²SCAN single point with band energies (8 atoms, 300 k-points, bands at 99 k-points): 29 s on 4 vCPUs (AMD EPYC).", "r²SCAN single point with band energies, 4 runs (8 atoms, 300 k-points): from 11 s (bands at 228 k-points) to 17 s (bands at 505 k-points) on 16 vCPUs (AMD EPYC), summing to 59 s.", "BoltzTraP2, band interpolation and Boltzmann transport, 3 runs (8 atoms, 5 bands): from 4 s (99 irreducible k-points) to 5 s (505 irreducible k-points) on 4 vCPUs (AMD EPYC), summing to 13 s.", "Together these used 19 vCPU-minutes."]}}